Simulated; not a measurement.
{"formula": "Pu2BrCl5", "space_group": "Pm", "property": "band gap", "method": {"name": "HSE06, without phonons or spin–orbit coupling", "program": "dft", "known_error": "We have no test on such magnets, and in our tests on four magnetic dioxides of actinides HSE06 missed the measured gap by 0.3 eV on average."}, "notes": ["Whether the gap is direct is judged in the zone of the magnetic cell, which is twice as large as the crystal's primitive cell and folds its bands.", "Spin–orbit coupling, which is left out, splits a partly filled f shell, and may change this gap markedly.", "The remaining notes are on the crystal's structure and ground state.", "A partly filled 5f shell has several states in r²SCAN, and a calculation can end in one that is up to 0.1 eV per atom above the lowest, with another gap and another ranking of the magnetic orders.", "r²SCAN puts the filled 5f levels of plutonium too high and the empty ones too low, so the real gap may be much wider than r²SCAN's, as it was by 1.5 to 2 eV in our tests of three dioxides.", "r²SCAN+rVV10 can choose the wrong magnetic order, or give one to a crystal that really has none."], "caution": "The crystal's structure or ground state is in some doubt; see the notes after the results.", "values": {"band_gap_eV": 3.3, "gap_type": "indirect, but nearly direct", "least_direct_gap_eV": 3.32, "band_gap_with_spin_orbit_eV": null}, "structure": {"cell": {"a": 7.256, "b": 4.292, "c": 7.446, "beta": 118.36}, "sites": [["Pu", "1a", 0, 0, 0], ["Pu", "1b", 0.3357, 0.5, 0.6668], ["Br", "1a", 0.3945, 0, 0.4139], ["Cl", "1a", 0.0544, 0, 0.6372], ["Cl", "1a", 0.5775, 0, 0.9413], ["Cl", "1b", 0.2767, 0.5, 0.0223], ["Cl", "1b", 0.7632, 0.5, 0.7372], ["Cl", "1b", 0.9742, 0.5, 0.2543]], "relaxed_in": "r²SCAN+rVV10", "starting_structure": "a calculated one from the Open Quantum Materials Database"}, "ground_state": {"method": "r²SCAN+rVV10", "program": "dft", "energy_above_hull_meV_per_atom": 4, "band_gap_eV": 0.83, "band_gap_with_spin_orbit_eV": 0.64, "magnetic_order": "antiferromagnetic"}, "notes_on_the_results": {"notes": ["HSE06 with spin–orbit coupling isn't set up here for magnets. The change that the coupling makes in r²SCAN+rVV10 would leave a gap of 3.11 eV, but what it does to this partly filled shell there needn't hold in HSE06.", "The remaining notes are on the crystal's structure and ground state.", "The ground state's moments on plutonium are the spins alone, without the orbital moments that spin–orbit coupling brings. The real moments on plutonium, and their order, may be quite different, or they may vanish."]}, "run_times": {"this_property": ["HSE06 single point with band energies, 2 runs (16 atoms, 3×3×3 k-mesh, bands at 8 k-points, spin-polarised): 11 to 13 min each on 16 vCPUs (AMD EPYC).", "PBEsol+U single point, 2 runs (16 atoms, 8 k-points, spin-polarised): 33 s to 1.7 min each on 4 vCPUs (Intel Xeon).", "PBEsol+U search for the lowest filling of the orbitals (16 atoms, 8 k-points, spin-polarised, light settings): 3.3 min on 4 vCPUs (Intel Xeon).", "Together these used 7.0 vCPU-hours."]}}